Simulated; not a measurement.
{"formula": "LaMgSi", "space_group": "P4/nmm", "property": "orbital make-up of the electronic states", "method": {"name": "r²SCAN, with Löwdin's projections of the states", "program": "our DFT code", "known_error": "In our tests on 61 crystals, our DFT code and VASP agreed within 0.05 eV on a centre and 1 point on a share nine times in ten, but another choice of orbitals often changes a share by 10 to 60% of itself, and typically moves a centre by 0.1 eV, or by 0.3 for an early metal's d and 0.7 for a metal's p."}, "notes": ["Our DFT code projects the states on free atoms' orbitals, made orthogonal by Löwdin's method, and our own script averages over energy, so counts and shares are approximate.", "A shell's centre is the mean energy of the middle 80% of its filled states, over all its element's atoms, and its marks are the means around their 10% and 90% points. Its count includes its share of the bonds, so a formally empty shell has one too.", "Energies are from the Fermi level, and states are counted down to −12 eV, or −17 for La 5d and Si 3p. A shell may have gaps between its marks, so its centre is a mean and needn't be a level. Weight in a distant band can pull a mark far out, and the centre too.", "Densities of states are of both spins, and are converged to about 5%, except beside narrow peaks and in dips. Those at the Fermi level are averaged over about 0.1 eV, so beside a steep edge they take in its tail.", "The rest of the states lies in shells that aren't named, such as most elements' outer s, or in no orbital, as between the atoms. Most metals' empty p shells aren't projected on, so their neighbours' counts and shares take in part of that weight.", "The d shell of La is wide enough to take in part of the neighbours' states, so its weight in the filled states and at the Fermi level can be too high.", "The f shell of La is empty in the free atom, so its count is mixed in from other states, and its weight in the filled states and at the Fermi level depends much on the projection.", "The remaining notes are on the crystal's structure and ground state.", "r²SCAN can give a metal moments that are too large, or that the real one lacks, and can choose the wrong order."], "values": {"filled_shells": {"La 5d": {"electrons_per_atom": 2.3, "centre_eV": -2.11, "lower_mark_eV": -6.0, "upper_mark_eV": -0.6}, "La 4f": {"electrons_per_atom": 0.1, "centre_eV": -1.73, "lower_mark_eV": -4.3, "upper_mark_eV": -0.5}, "Si 3p": {"electrons_per_atom": 3.6, "centre_eV": -2.51, "lower_mark_eV": -4.1, "upper_mark_eV": -1.4}}, "states_at_the_fermi_level_per_eV_per_atom": 0.28, "mean_states_per_eV_per_atom_in_ranges_from_the_fermi_level": {"−1.5 to 0 eV": 0.31, "−0.3 to 0 eV": 0.18, "0 to 0.3 eV": 0.66, "0 to 1.5 eV": 0.96}, "shares_at_the_fermi_level_percent": {"La 5d": 70, "Si 3p": 5, "La 4f": 5, "the rest": 21}, "states_at_the_fermi_level_per_eV_per_atom_of_its_element": {"La 5d": 0.58, "La 4f": 0.041, "Si 3p": 0.042}}, "structure": {"origin_choice": 2, "cell": {"a": 4.348, "c": 7.738}, "sites": [["La", "2c", 0.25, 0.25, 0.3524], ["Mg", "2a", 0.75, 0.25, 0], ["Si", "2c", 0.25, 0.25, 0.7759]], "relaxed_in": "r²SCAN", "starting_structure": "a calculated one from the Alexandria database"}, "ground_state": {"method": "r²SCAN", "program": "our DFT code", "energy_above_hull_meV_per_atom": 26, "magnetic_order": "ferromagnetic"}, "notes_on_the_results": {"notes": ["Within 1.5 eV of the Fermi level the density of states, per eV and atom and averaged over about 0.1 eV, is highest (1.75) at the upper end of that range. Within 1.5 eV of the Fermi level it is lowest (0.15) at −0.30 eV."]}, "run_times": {"this_property": ["Our DFT code, r²SCAN single point with density of states (6 atoms, 320 k-points, 2,025-point k-mesh for the density of states, spin-polarised): 16 s on 16 vCPUs (AMD EPYC)."]}}